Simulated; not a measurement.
{"material": "ErAu on Si(001)", "family": "metallic compounds on silicon and germanium", "design": {"semiconductor": "Si", "face": "(001)", "contact": "ErAu"}, "name": "ErAu on Si(001)", "semiconductor": "Si", "semiconductor_face": "(001)", "contact": "ErAu", "contact_structure": "relaxed from COD 1510124", "contact_space_group": "Pm-3m", "spin": "none, so any magnetic order is left out", "terminating_element": null, "segregated_element": null, "method": "Periodic cells of alternating semiconductor and contact, each with two interfaces and its own orientation of the contact, which takes the strain. The learned potential PET-MAD chose each cell's endings and arrangement. Our DFT code then relaxed all but the semiconductor's middle in r²SCAN (PAW, 480 eV). A barrier joins r²SCAN's Fermi level to the bulk's HSE06 band edges through the electrostatic potential in that middle, with spin–orbit coupling in the valence edge. It and the interface energy are means of the cell's two interfaces. The interface energy is against the bulk semiconductor and the strained contact, whose strain energy is the learned potential's, at the chemical potentials given, which are in the middle of any range that is left free, and against the pure element for any added atoms. That with no reservoir has each cell at the potentials that favour it least, of those that the two crystals allow. A relaxation has settled once its forces are under 0.12 eV/Å and the next step promises under 0.03 eV, or once they are under 0.35 eV/Å and two steps have gained under 0.03 eV.", "check_against_measurements": {"summary": "This method failed its comparison with measurements on such contacts. Against published barriers of 12 compound contacts on Si and Ge, half of them sputtered nitrides and most with one reading, it was 0.30 eV off (root mean square). The difference between two contacts was 0.36 eV off, which is worse than the 0.26 eV of predicting none, and had the right sign in only 7 of 18 pairs that differ by 0.2 eV or more. Three of the nitrides, including the worst miss, had an amorphous layer at the interface, which the calculation lacks, but it fails without them too. SiGe and interface energies are unchecked. So these values are this method's, and aren't known to be a real contact's.", "properties": {}}, "known_limit": "Where our DFT code holds a lanthanide's 4f shell in the core, it uses pslibrary's PAW files with an added f projector. That projector was set by agreement with VASP, so a repeat in VASP isn't wholly independent.", "notes": ["the 4f electrons of Er are held in the core, as for a trivalent atom", "every interface is clean and at 0 K; the search lets the outer 3 to 4 Å of each crystal mix, which for a reactive metal can take up most or all of the contact, as that may be only 11 Å thick", "the search is short and can miss the lowest arrangement, and the barriers have no image lowering or band bending", "the k-mesh is shifted to leave out the zone's centre, so states at a band's very edge aren't sampled; a negative barrier means that the Fermi level lies in the band, and its size is rough", "VASP supplied the band edges' small steps from the k-mesh to the true extrema, and the spin–orbit shift", "the learned potential was given Y in place of Er"], "caution": "Some of these results are doubtful; see the notes after them.", "electron_barrier_eV": 0.11, "hole_barrier_eV": 1.01, "hse06_band_gap_eV": 1.12, "interface_energy_J_per_m2": 0.55, "interface_energy_with_no_reservoir_J_per_m2": 1.01, "values_are": "means over the cells", "cells_without_a_result": 0, "barrier_standard_error_eV": 0.1, "barrier_standard_error_is": "from the 0.14 eV by which such a contact's cells usually scatter", "chemical_potentials_against_the_elements_eV": {"Si": 0.0, "Er": -0.97, "Au": -0.97}, "cells": [{"contact_face": "(110)", "contact_strains_percent": [3.2, -2.7], "area_angstrom2": 88.8, "formula": "Au30Er33Si96", "electron_barrier_eV": 0.15, "hole_barrier_eV": 0.97, "interface_energy_J_per_m2": 0.62, "k_mesh": [4, 4, 1], "largest_force_eV_per_angstrom": 0.054, "relaxation_settled": true, "thickest_mixed_layer_angstrom": 2.7, "contact_atoms": 63, "contact_atoms_over_3.6_angstrom_from_the_semiconductors": 33, "structure_from_the_learned_potential": {"lattice_angstrom": [[3.846, 7.693, 0.0], [-7.693, 7.693, 0.0], [2.239, 3.742, 37.721]], "species": ["Au", "Er", "Er", "Au", "Er", "Au", "Er", "Au", "Au", "Er", "Si", "Au", "Au", "Au", "Au", "Er", "Er", "Er", "Er", "Er", "Er", "Si", "Au", "Si", "Si", "Si", "Si", "Si", "Si", "Si", "Si", "Si", "Si", "Si", "Si", "Si", "Si", "Si", "Si", "Si", "Si", "Si", "Si", "Si", "Si", "Si", "Si", "Si", "Si", "Si", "Si", "Si", "Si", "Si", "Si", "Si", "Si", "Si", "Si", "Si", "Si", "Si", "Si", "Si", "Si", "Si", "Si", "Si", "Si", "Si", "Si", "Si", "Si", "Si", "Si", "Si", "Si", "Si", "Si", "Si", "Si", "Si", "Si", "Si", "Si", "Si", "Si", "Si", "Si", "Si", "Si", "Si", "Si", "Si", "Si", "Si", "Si", "Si", "Si", "Si", "Si", "Si", "Si", "Si", "Si", "Si", "Si", "Si", "Si", "Si", "Si", "Er", "Si", "Si", "Si", "Si", "Si", "Er", "Er", "Er", "Er", "Er", "Si", "Er", "Au", "Au", "Au", "Au", "Au", "Er", "Er", "Er", "Er", "Au", "Er", "Au", "Au", "Au", "Au", "Er", "Au", "Er", "Au", "Er", "Au", "Er", "Au", "Er", "Au", "Er", "Au", "Er", "Au", "Er", "Au", "Er", "Au", "Er", "Au"], "cartesian_positions_angstrom": [[-0.084, 1.132, -15.531], [-5.12, 7.958, -14.776], [0.486, 4.072, -14.892], [0.98, 7.141, -15.391], [-2.656, 2.424, -14.945], [-1.582, 12.597, -14.795], [-1.708, 8.215, -14.701], [-2.237, 5.314, -14.833], [-4.331, 10.992, -14.572], [-4.232, 13.928, -14.048], [-0.024, 1.677, -12.94], [-3.558, 9.172, -12.595], [-3.903, 6.25, -12.681], [-0.18, 9.346, -12.551], [0.204, 6.189, -12.75], [-1.92, 11.606, -11.999], [-5.616, 11.4, -11.808], [-1.963, 3.914, -11.924], [-5.825, 7.812, -11.061], [-1.887, 7.597, -10.834], [1.938, 7.859, -11.071], [-3.86, 13.402, -10.485], [-0.014, 2.415, -10.241], [-3.765, 9.793, -10.152], [-3.866, 5.51, -10.228], [0.039, 5.355, -10.276], [-0.034, 9.855, -10.095], [-1.994, 13.374, -8.926], [1.994, 5.67, -8.923], [-5.723, 9.726, -8.854], [-1.912, 5.604, -8.815], [-1.92, 9.696, -8.75], [-1.938, 2.019, -8.814], [-5.766, 7.693, -7.591], [1.926, 7.676, -7.581], [-1.912, 7.653, -7.52], [-1.95, 11.58, -7.401], [-5.742, 11.552, -7.424], [-1.929, 3.808, -7.351], [3.85, 7.691, -6.185], [0.025, 3.851, -6.084], [0.02, 7.676, -6.163], [-0.023, 11.553, -6.071], [-3.857, 7.679, -6.172], [-3.853, 11.549, -6.066], [0.0, 1.923, -4.76], [0.0, 5.77, -4.76], [0.0, 9.616, -4.76], [-3.846, 5.77, -4.76], [-3.846, 9.616, -4.76], [-3.846, 13.462, -4.76], [-1.923, 13.462, -3.4], [-5.77, 9.616, -3.4], [1.923, 5.77, -3.4], [1.923, 9.616, -3.4], [-1.923, 5.77, -3.4], [-1.923, 9.616, -3.4], [-5.77, 7.693, -2.04], [-5.77, 11.539, -2.04], [1.923, 7.693, -2.04], [-1.923, 3.846, -2.04], [-1.923, 7.693, -2.04], [-1.923, 11.539, -2.04], [0.0, 11.539, -0.68], [-3.846, 7.693, -0.68], [-3.846, 11.539, -0.68], [3.846, 7.693, -0.68], [0.0, 3.846, -0.68], [0.0, 7.693, -0.68], [-3.846, 5.77, 0.68], [-3.846, 9.616, 0.68], [-3.846, 13.462, 0.68], [0.0, 1.923, 0.68], [0.0, 5.77, 0.68], [0.0, 9.616, 0.68], [1.923, 9.616, 2.04], [-1.923, 5.77, 2.04], [-1.923, 9.616, 2.04], [-1.923, 13.462, 2.04], [-5.77, 9.616, 2.04], [1.923, 5.77, 2.04], [-1.923, 3.846, 3.4], [-1.923, 7.693, 3.4], [-1.923, 11.539, 3.4], [-5.77, 7.693, 3.4], [-5.77, 11.539, 3.4], [1.923, 7.693, 3.4], [3.846, 7.693, 4.76], [0.0, 3.846, 4.76], [0.0, 7.693, 4.76], [0.0, 11.539, 4.76], [-3.846, 7.693, 4.76], [-3.846, 11.539, 4.76], [-0.058, 1.928, 6.18], [0.098, 5.74, 6.038], [-0.023, 9.644, 6.144], [-3.825, 5.781, 6.104], [-3.89, 9.604, 6.193], [-3.833, 13.459, 6.084], [-1.812, 5.735, 7.33], [1.965, 5.72, 7.44], [-5.777, 5.798, 7.44], [-1.926, 9.704, 7.543], [1.846, 9.604, 7.576], [-5.848, 9.587, 7.568], [-0.987, 7.716, 8.384], [1.573, 7.516, 8.863], [-6.068, 7.622, 8.879], [-1.932, 3.942, 8.866], [-1.899, 11.683, 8.922], [1.913, 3.872, 8.883], [-3.459, 6.716, 9.475], [-3.858, 11.48, 10.288], [3.665, 7.418, 10.291], [-0.013, 3.951, 10.266], [-3.828, 4.039, 10.379], [-0.156, 7.099, 10.494], [-1.846, 9.412, 10.803], [1.835, 9.514, 10.919], [-5.745, 9.382, 11.209], [-2.036, 13.368, 11.793], [1.958, 5.542, 11.866], [-3.659, 7.753, 12.263], [-1.89, 5.551, 12.573], [-0.13, 3.224, 12.701], [-3.614, 10.941, 12.867], [-0.378, 10.959, 12.809], [-0.146, 0.12, 12.878], [0.271, 7.966, 12.814], [-1.771, 8.914, 14.695], [-4.668, 7.185, 14.892], [-2.186, 2.336, 14.746], [-3.824, 13.204, 14.972], [-1.073, 11.908, 15.353], [0.75, 4.053, 15.281], [0.521, 1.047, 15.444], [1.196, 6.954, 15.189], [-4.387, 10.19, 15.521], [-2.015, 5.553, 15.459], [-0.435, 6.602, 17.647], [-1.058, 3.314, 17.533], [-2.659, 10.909, 17.785], [-3.048, 7.933, 17.431], [2.663, 7.917, 17.618], [2.492, 4.826, 17.594], [-3.545, 4.933, 17.848], [0.014, 9.57, 17.24], [-5.694, 9.216, 17.944], [-6.204, 6.288, 17.447], [-1.596, 8.748, 20.362], [-1.954, 5.494, 20.37], [-3.735, 13.475, 20.05], [-4.284, 10.289, 20.528], [-2.348, 2.347, 20.119], [1.099, 7.066, 20.234], [-4.468, 7.154, 20.652], [-1.13, 11.756, 20.435], [0.72, 4.031, 19.875], [0.676, 1.048, 20.634]]}, "structure_relaxed_in_r2scan": {"lattice_angstrom": [[3.846, 7.693, 0.0], [-7.693, 7.693, 0.0], [2.195, 3.811, 37.361]], "species": ["Au", "Er", "Er", "Au", "Er", "Au", "Er", "Au", "Au", "Er", "Si", "Au", "Au", "Au", "Au", "Er", "Er", "Er", "Er", "Er", "Er", "Si", "Au", "Si", "Si", "Si", "Si", "Si", "Si", "Si", "Si", "Si", "Si", "Si", "Si", "Si", "Si", "Si", "Si", "Si", "Si", "Si", "Si", "Si", "Si", "Si", "Si", "Si", "Si", "Si", "Si", "Si", "Si", "Si", "Si", "Si", "Si", "Si", "Si", "Si", "Si", "Si", "Si", "Si", "Si", "Si", "Si", "Si", "Si", "Si", "Si", "Si", "Si", "Si", "Si", "Si", "Si", "Si", "Si", "Si", "Si", "Si", "Si", "Si", "Si", "Si", "Si", "Si", "Si", "Si", "Si", "Si", "Si", "Si", "Si", "Si", "Si", "Si", "Si", "Si", "Si", "Si", "Si", "Si", "Si", "Si", "Si", "Si", "Si", "Si", "Si", "Er", "Si", "Si", "Si", "Si", "Si", "Er", "Er", "Er", "Er", "Er", "Si", "Er", "Au", "Au", "Au", "Au", "Au", "Er", "Er", "Er", "Er", "Au", "Er", "Au", "Au", "Au", "Au", "Er", "Au", "Er", "Au", "Er", "Au", "Er", "Au", "Er", "Au", "Er", "Au", "Er", "Au", "Er", "Au", "Er", "Au", "Er", "Au"], "cartesian_positions_angstrom": [[-0.012, 1.069, -15.415], [-5.064, 7.826, -14.701], [0.436, 4.061, -14.819], [0.945, 7.034, -15.328], [-2.644, 2.295, -14.846], [-1.564, 12.607, -14.649], [-1.697, 8.064, -14.546], [-2.262, 5.191, -14.775], [-4.49, 10.887, -14.524], [-4.253, 13.819, -14.086], [-0.016, 1.706, -12.885], [-3.519, 9.15, -12.564], [-3.862, 6.213, -12.569], [-0.219, 9.342, -12.482], [0.247, 6.149, -12.693], [-1.965, 11.571, -11.886], [-5.569, 11.392, -11.733], [-1.967, 3.9, -11.957], [-5.815, 7.811, -11.054], [-1.895, 7.608, -10.78], [1.936, 7.912, -11.115], [-3.877, 13.447, -10.51], [-0.02, 2.413, -10.293], [-3.77, 9.806, -10.123], [-3.867, 5.396, -10.187], [0.026, 5.305, -10.286], [-0.039, 9.931, -10.072], [-2.007, 13.39, -8.926], [1.965, 5.698, -8.95], [-5.746, 9.729, -8.86], [-1.896, 5.612, -8.81], [-1.927, 9.707, -8.723], [-1.928, 2.036, -8.818], [-5.779, 7.711, -7.589], [1.918, 7.693, -7.588], [-1.91, 7.658, -7.509], [-1.96, 11.6, -7.392], [-5.744, 11.572, -7.445], [-1.922, 3.818, -7.348], [3.842, 7.687, -6.186], [0.032, 3.855, -6.084], [0.022, 7.678, -6.162], [-0.021, 11.555, -6.074], [-3.864, 7.679, -6.176], [-3.866, 11.55, -6.066], [0.0, 1.923, -4.76], [0.0, 5.77, -4.76], [0.0, 9.616, -4.76], [-3.846, 5.77, -4.76], [-3.846, 9.616, -4.76], [-3.846, 13.462, -4.76], [-1.923, 13.462, -3.4], [-5.77, 9.616, -3.4], [1.923, 5.77, -3.4], [1.923, 9.616, -3.4], [-1.923, 5.77, -3.4], [-1.923, 9.616, -3.4], [-5.77, 7.693, -2.04], [-5.77, 11.539, -2.04], [1.923, 7.693, -2.04], [-1.923, 3.846, -2.04], [-1.923, 7.693, -2.04], [-1.923, 11.539, -2.04], [0.0, 11.539, -0.68], [-3.846, 7.693, -0.68], [-3.846, 11.539, -0.68], [3.846, 7.693, -0.68], [0.0, 3.846, -0.68], [0.0, 7.693, -0.68], [-3.846, 5.77, 0.68], [-3.846, 9.616, 0.68], [-3.846, 13.462, 0.68], [0.0, 1.923, 0.68], [0.0, 5.77, 0.68], [0.0, 9.616, 0.68], [1.923, 9.616, 2.04], [-1.923, 5.77, 2.04], [-1.923, 9.616, 2.04], [-1.923, 13.462, 2.04], [-5.77, 9.616, 2.04], [1.923, 5.77, 2.04], [-1.923, 3.846, 3.4], [-1.923, 7.693, 3.4], [-1.923, 11.539, 3.4], [-5.77, 7.693, 3.4], [-5.77, 11.539, 3.4], [1.923, 7.693, 3.4], [3.846, 7.693, 4.76], [0.0, 3.846, 4.76], [0.0, 7.693, 4.76], [0.0, 11.539, 4.76], [-3.846, 7.693, 4.76], [-3.846, 11.539, 4.76], [-0.046, 1.93, 6.172], [0.107, 5.742, 6.055], [-0.017, 9.637, 6.152], [-3.83, 5.782, 6.109], [-3.903, 9.609, 6.19], [-3.82, 13.459, 6.099], [-1.809, 5.769, 7.339], [1.977, 5.719, 7.468], [-5.769, 5.785, 7.476], [-1.941, 9.674, 7.528], [1.87, 9.615, 7.573], [-5.848, 9.573, 7.579], [-0.918, 7.731, 8.444], [1.511, 7.531, 8.863], [-5.987, 7.616, 8.925], [-1.937, 3.951, 8.882], [-1.896, 11.626, 8.912], [1.912, 3.864, 8.92], [-3.364, 6.671, 9.541], [-3.834, 11.461, 10.302], [3.677, 7.42, 10.28], [-0.029, 4.198, 10.289], [-3.834, 4.016, 10.359], [-0.281, 6.745, 10.541], [-1.838, 9.362, 10.807], [1.845, 9.478, 10.88], [-5.728, 9.391, 11.228], [-1.996, 13.366, 11.781], [2.033, 5.576, 11.913], [-3.656, 7.729, 12.226], [-1.973, 5.517, 12.605], [-0.152, 3.227, 12.621], [-3.704, 11.06, 12.826], [-0.334, 10.904, 12.725], [-0.072, 0.122, 12.856], [0.268, 7.919, 12.719], [-1.736, 8.94, 14.604], [-4.701, 7.26, 14.808], [-2.174, 2.318, 14.654], [-3.822, 13.224, 14.914], [-1.115, 11.97, 15.188], [0.749, 3.997, 15.216], [0.49, 1.02, 15.442], [1.241, 6.887, 15.098], [-4.334, 10.248, 15.445], [-1.986, 5.602, 15.407], [-0.408, 6.602, 17.519], [-1.167, 3.396, 17.397], [-2.661, 10.948, 17.674], [-2.949, 8.008, 17.236], [2.664, 7.986, 17.585], [2.5, 4.934, 17.448], [-3.607, 5.023, 17.657], [-0.026, 9.569, 17.068], [-5.602, 9.165, 17.809], [-6.247, 6.318, 17.282], [-1.645, 8.714, 20.167], [-2.008, 5.441, 20.173], [-3.743, 13.468, 19.877], [-4.326, 10.244, 20.328], [-2.447, 2.418, 19.895], [1.032, 7.098, 20.056], [-4.498, 7.126, 20.541], [-1.159, 11.759, 20.257], [0.722, 4.009, 19.673], [0.643, 1.012, 20.373]]}}, {"contact_face": "(100)", "contact_strains_percent": [-2.7, -2.7], "area_angstrom2": 59.2, "formula": "Au15Er20Si67", "electron_barrier_eV": 0.07, "hole_barrier_eV": 1.05, "interface_energy_J_per_m2": 0.49, "depth_of_the_deepest_atom_whose_bonding_differs_from_the_bulks_angstrom": 4.3, "k_mesh": [4, 4, 1], "largest_force_eV_per_angstrom": 0.081, "relaxation_settled": true, "thickest_mixed_layer_angstrom": 3.0, "contact_atoms": 35, "contact_atoms_over_3.6_angstrom_from_the_semiconductors": 15, "structure_from_the_learned_potential": {"lattice_angstrom": [[7.693, 0.0, 0.0], [0.0, 7.693, 0.0], [-1.655, 1.135, 35.861]], "species": ["Si", "Au", "Au", "Au", "Au", "Au", "Er", "Er", "Er", "Er", "Si", "Si", "Si", "Si", "Si", "Si", "Si", "Si", "Si", "Si", "Si", "Si", "Si", "Si", "Si", "Si", "Si", "Si", "Si", "Si", "Si", "Si", "Si", "Si", "Si", "Si", "Si", "Si", "Si", "Si", "Si", "Si", "Si", "Si", "Si", "Si", "Si", "Si", "Si", "Si", "Si", "Si", "Si", "Si", "Si", "Si", "Si", "Si", "Si", "Si", "Si", "Si", "Si", "Si", "Si", "Si", "Si", "Si", "Si", "Si", "Er", "Er", "Si", "Si", "Si", "Si", "Si", "Si", "Er", "Er", "Er", "Er", "Au", "Au", "Au", "Au", "Au", "Er", "Er", "Er", "Er", "Er", "Au", "Au", "Au", "Au", "Au", "Er", "Er", "Er", "Er", "Er"], "cartesian_positions_angstrom": [[6.089, 3.621, -15.373], [2.042, 5.49, -15.32], [7.834, 0.075, -14.394], [3.293, 0.294, -14.474], [3.68, 3.429, -14.2], [0.216, 3.967, -13.818], [5.565, 5.895, -13.417], [5.833, 1.848, -12.992], [1.899, 1.939, -12.334], [1.943, 5.79, -12.376], [3.97, 0.004, -11.677], [7.557, -0.053, -11.673], [4.061, 3.856, -11.62], [7.433, 3.897, -11.447], [3.956, 1.919, -10.229], [3.966, 5.797, -10.221], [7.576, 1.87, -10.201], [7.624, 5.829, -10.146], [1.957, 5.773, -8.906], [1.928, 1.915, -8.942], [5.758, 1.911, -8.744], [5.771, 5.796, -8.742], [1.928, 3.839, -7.55], [1.936, 0.004, -7.539], [5.768, 3.852, -7.433], [5.762, 7.698, -7.399], [3.822, 3.843, -6.125], [3.818, 0.004, -6.108], [0.026, 3.845, -6.128], [0.031, 0.003, -6.121], [3.846, 5.77, -4.76], [3.846, 1.923, -4.76], [0.0, 5.77, -4.76], [0.0, 1.923, -4.76], [5.77, 1.923, -3.4], [5.77, 5.77, -3.4], [1.923, 1.923, -3.4], [1.923, 5.77, -3.4], [5.77, 3.846, -2.04], [5.77, 7.693, -2.04], [1.923, 3.846, -2.04], [1.923, 7.693, -2.04], [0.0, 0.0, -0.68], [0.0, 3.846, -0.68], [3.846, 0.0, -0.68], [3.846, 3.846, -0.68], [0.0, 1.923, 0.68], [0.0, 5.77, 0.68], [3.846, 1.923, 0.68], [3.846, 5.77, 0.68], [1.923, 5.77, 2.04], [1.923, 1.923, 2.04], [5.77, 5.77, 2.04], [5.77, 1.923, 2.04], [1.923, 7.693, 3.4], [1.923, 3.846, 3.4], [5.77, 7.693, 3.4], [5.77, 3.846, 3.4], [3.846, 3.846, 4.76], [3.846, 0.0, 4.76], [0.0, 3.846, 4.76], [0.0, 0.0, 4.76], [3.871, 5.737, 6.08], [3.808, 1.955, 6.158], [7.664, 5.736, 6.073], [7.723, 1.966, 6.162], [5.757, 2.084, 7.495], [1.926, 2.138, 7.646], [5.776, 5.733, 7.527], [1.916, 5.772, 7.399], [7.699, -0.004, 8.381], [3.831, -0.025, 8.424], [5.767, 3.854, 9.089], [1.93, 4.05, 9.076], [7.605, 5.197, 9.808], [3.946, 5.105, 9.911], [5.776, 1.476, 9.832], [1.885, 1.336, 9.977], [1.972, 6.361, 11.578], [7.662, 2.882, 11.427], [3.824, 2.67, 11.537], [5.754, 6.856, 11.632], [3.62, 7.789, 13.562], [6.06, 1.578, 13.536], [4.795, 4.811, 13.637], [-0.026, 5.98, 13.683], [1.851, 3.594, 13.554], [7.076, 3.734, 15.44], [3.929, 2.54, 15.379], [1.022, 0.919, 14.558], [5.698, 7.033, 15.59], [2.463, 5.694, 15.39], [1.764, 3.332, 17.2], [5.94, 1.768, 17.408], [3.305, 7.961, 17.087], [-0.041, 5.817, 17.424], [4.916, 4.539, 17.52], [7.207, 3.688, 19.673], [3.713, 2.253, 19.395], [0.778, 0.858, 18.354], [5.566, 7.052, 19.212], [2.463, 5.684, 18.859]]}, "structure_relaxed_in_r2scan": {"lattice_angstrom": [[7.693, 0.0, 0.0], [0.0, 7.693, 0.0], [-1.617, 1.03, 35.646]], "species": ["Si", "Au", "Au", "Au", "Au", "Au", "Er", "Er", "Er", "Er", "Si", "Si", "Si", "Si", "Si", "Si", "Si", "Si", "Si", "Si", "Si", "Si", "Si", "Si", "Si", "Si", "Si", "Si", "Si", "Si", "Si", "Si", "Si", "Si", "Si", "Si", "Si", "Si", "Si", "Si", "Si", "Si", "Si", "Si", "Si", "Si", "Si", "Si", "Si", "Si", "Si", "Si", "Si", "Si", "Si", "Si", "Si", "Si", "Si", "Si", "Si", "Si", "Si", "Si", "Si", "Si", "Si", "Si", "Si", "Si", "Er", "Er", "Si", "Si", "Si", "Si", "Si", "Si", "Er", "Er", "Er", "Er", "Au", "Au", "Au", "Au", "Au", "Er", "Er", "Er", "Er", "Er", "Au", "Au", "Au", "Au", "Au", "Er", "Er", "Er", "Er", "Er"], "cartesian_positions_angstrom": [[6.051, 3.741, -15.352], [2.013, 5.512, -15.281], [7.838, 0.187, -14.43], [3.408, 0.233, -14.428], [3.702, 3.436, -14.225], [0.18, 3.952, -13.816], [5.574, 5.957, -13.407], [5.823, 1.873, -12.971], [1.91, 1.899, -12.437], [1.908, 5.78, -12.4], [3.954, -0.006, -11.698], [7.556, -0.05, -11.731], [4.005, 3.854, -11.673], [7.447, 3.868, -11.461], [3.919, 1.923, -10.25], [3.944, 5.781, -10.253], [7.61, 1.843, -10.222], [7.645, 5.827, -10.169], [1.958, 5.778, -8.903], [1.929, 1.901, -8.928], [5.757, 1.904, -8.796], [5.767, 5.784, -8.79], [1.923, 3.838, -7.556], [1.941, -0.002, -7.529], [5.768, 3.844, -7.462], [5.759, 7.692, -7.432], [3.824, 3.843, -6.134], [3.826, 0.002, -6.111], [0.021, 3.845, -6.136], [0.024, 0.0, -6.128], [3.846, 5.77, -4.76], [3.846, 1.923, -4.76], [0.0, 5.77, -4.76], [0.0, 1.923, -4.76], [5.77, 1.923, -3.4], [5.77, 5.77, -3.4], [1.923, 1.923, -3.4], [1.923, 5.77, -3.4], [5.77, 3.846, -2.04], [5.77, 7.693, -2.04], [1.923, 3.846, -2.04], [1.923, 7.693, -2.04], [0.0, 0.0, -0.68], [0.0, 3.846, -0.68], [3.846, 0.0, -0.68], [3.846, 3.846, -0.68], [0.0, 1.923, 0.68], [0.0, 5.77, 0.68], [3.846, 1.923, 0.68], [3.846, 5.77, 0.68], [1.923, 5.77, 2.04], [1.923, 1.923, 2.04], [5.77, 5.77, 2.04], [5.77, 1.923, 2.04], [1.923, 7.693, 3.4], [1.923, 3.846, 3.4], [5.77, 7.693, 3.4], [5.77, 3.846, 3.4], [3.846, 3.846, 4.76], [3.846, 0.0, 4.76], [0.0, 3.846, 4.76], [0.0, 0.0, 4.76], [3.922, 5.755, 6.05], [3.766, 1.95, 6.202], [7.646, 5.758, 6.046], [7.752, 1.964, 6.215], [5.743, 2.006, 7.508], [1.928, 2.145, 7.844], [5.794, 5.736, 7.531], [1.939, 5.908, 7.259], [7.698, -0.07, 8.466], [3.847, -0.099, 8.529], [5.797, 3.873, 9.074], [1.946, 4.315, 8.946], [7.608, 5.187, 9.987], [3.985, 5.016, 10.082], [5.785, 1.485, 9.855], [1.895, 1.136, 10.135], [2.025, 6.247, 11.676], [7.69, 2.811, 11.469], [3.808, 2.545, 11.641], [5.738, 6.897, 11.652], [3.566, 7.82, 13.585], [6.056, 1.576, 13.551], [4.682, 4.846, 13.573], [-0.057, 6.042, 13.641], [1.831, 3.561, 13.581], [7.029, 3.783, 15.322], [3.909, 2.559, 15.364], [0.98, 0.932, 14.637], [5.643, 7.021, 15.5], [2.381, 5.697, 15.338], [1.675, 3.287, 17.091], [6.01, 1.744, 17.265], [3.303, 7.952, 17.008], [-0.048, 5.833, 17.309], [4.965, 4.511, 17.479], [7.258, 3.673, 19.465], [3.755, 2.252, 19.235], [0.811, 0.827, 18.356], [5.59, 7.054, 19.048], [2.477, 5.655, 18.676]]}}], "notes_on_the_results": {"notes": ["at electron barriers under 0.11 eV the Fermi level is inside r²SCAN's own conduction band, whose electrons may hold the barrier up", "in all of its cells the two crystals have mixed, so the interface isn't abrupt: the barrier there is that of the mixed layer found, and not of the contact's own crystal and face, and the interface energy includes the heat of that reaction, as far as this thin cell and short search let it go", "the search could add or remove atoms at the chemical potentials given, as if from a reservoir, and the interface energy includes what that gained; had the two crystals been their only source, with pure elements left over, the same cells would give 1.01 J/m², or less if those elements reacted in turn"]}, "run_times": ["structure search with the learned potential PET-MAD, 2 runs (102 to 159 atoms): 670 to 807 s each on 16 vCPUs (AMD EPYC).", "r²SCAN relaxation in our DFT code, 2 runs (102 to 159 atoms): 340 to 362 s each on 16 vCPUs (AMD EPYC, Intel Xeon).", "r²SCAN single point in our DFT code (159 atoms): 1,984 s on 16 vCPUs (AMD EPYC).", "r²SCAN single point in our DFT code (102 atoms): 127 s on 16 vCPUs (Intel Xeon)."]}